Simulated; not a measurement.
{"formula": "Ga2TeS2", "space_group": "I4_1md", "property": "point defect", "of": {"defect": "Te on Ga's site"}, "method": {"name": "r²SCAN+rVV10 supercell at one k-point, searched from several starting structures in PBEsol, corrected for its size, and set against HSE06's band edges", "program": "VASP 6.6.1, with our DFT code for the band edges and the permittivity, and pydefect 0.10.1 for the correction", "known_error": "This sort of defect wasn't checked systematically, but donors' levels deeper than 0.1 eV were 0.4 eV from measured ones on average, and anion vacancies' 0.6 eV, and localised holes were up to 0.8 eV too deep; formation energies were 0.5 eV off for Schottky and Frenkel pairs, nearly all in halides, and a like calculation of neutral oxygen vacancies was 0.8 eV off."}, "notes": ["Charges from +3 to −3 were calculated, in a supercell of 50 atoms whose images lie 10.1 Å apart. There, at one mean-value k-point, away from Γ, VASP relaxed 31 defect structures with PBEsol, and then, with r²SCAN+rVV10, the best at each charge that the defect held. A relaxation stops, often at its first step in the second functional, once it is predicted to gain under 4 meV more in the first or 8 meV in the second, and that gain is counted. One that runs out of steps may have up to 50 meV left. The size correction (after Kumagai and Oba) uses a static permittivity of 7.4 to 9.1 by axis.", "The remaining notes are on the crystal's structure and ground state.", "The gap in r²SCAN+rVV10 is typically 20 to 30% too narrow, by our tests.", "With spin–orbit coupling a gap in r²SCAN+rVV10 is usually too narrow, so it needn't be nearer the real one than the gap without."], "caution": "Some of these results are doubtful; see the notes after them.", "values": {"host_band_gap_eV": 3.02, "stable_charges": [1, 0, -1, -3], "further_charges_may_be_stable": true, "transition_levels": [{"charges": "+1/0", "above_valence_band_eV": null, "below_conduction_band_eV": null}, {"charges": "0/-1", "above_valence_band_eV": 1.36, "below_conduction_band_eV": 1.65, "kind": "hole localised at the defect"}, {"charges": "-1/-3", "above_valence_band_eV": 2.08, "below_conduction_band_eV": 0.94}], "formation_energy_with_fermi_level_at_valence_band_top_eV": {"+3": 1.38, "+2": 1.36, "+1": 1.34, "0": 2.13, "-1": 3.5, "-2": 5.62, "-3": 7.65}, "formation_energy_with_fermi_level_in_mid_gap_eV": 1.99, "growth_for_these_energies": {"favours_the_defect": "most", "chemical_potentials_from_elements_at_0_K_eV": {"Te": 0.0, "Ga": -1.09}, "in_equilibrium_with": ["elemental Te", "solid Ga₂S₃ from the Materials Project"]}, "opposite_growth": {"chemical_potentials_from_elements_at_0_K_eV": {"Te": -0.35, "Ga": -0.48}, "in_equilibrium_with": ["solid GaS from the Materials Project", "solid GaTe from the Materials Project"], "adds_to_formation_energy_eV": 0.96}, "unpaired_electrons": {"+1": 0, "0": 1, "-1": 0, "-3": 0}, "capture_of_a_carrier": {"charge_before": 0, "captures": "electron", "zero_phonon_line_eV": 1.65, "relaxation_energy_eV": 0.5, "mean_phonon_energy_meV": 22, "huang_rhys_factor": 22.4, "classical_barrier_to_nonradiative_capture_eV": 0.66, "emission_peak_if_radiative_eV": 1.15, "emission_width_at_300_K_eV": 0.39}}, "structure": {"cell": {"a": 7.079, "c": 10.117}, "sites": [["Ga", "8b", 0, 0.2222, 0], ["Te", "4a", 0, 0, 0.5883], ["S", "8b", 0, 0.2579, 0.2248]], "relaxed_in": "r²SCAN+rVV10", "starting_structure": "a calculated one from the Materials Project"}, "ground_state": {"method": "r²SCAN+rVV10", "program": "our DFT code", "energy_above_hull_meV_per_atom": 0, "magnetic_order": "none"}, "notes_on_the_results": {"notes": ["Aligned by the mean electrostatic potential, HSE06's valence-band top lies 0.30 eV below r²SCAN+rVV10's, and its conduction-band bottom 0.28 eV above r²SCAN+rVV10's, whose gap is 2.43 eV with the supercell's settings. These values leave out spin–orbit coupling, which narrows the ground state's gap by 0.12 eV. Unless it is said below, a deep level stays put while those edges move, so its depth changes by that edge's shift.", "The level (+1/0) isn't settled, since if the localised hole comes out too deep, it comes out too near the valence band. The crossing (+1/−1) doesn't depend on that, and lies 1.08 eV above the valence-band top. At the level (0/−1) the hole is localised on and around one Te (one with 1 S and 1 Te neighbours). Its energy is taken from the orbital that it empties, in the distorted cell with that orbital filled, since r²SCAN would spread it out, and moves with the valence-band top from r²SCAN to HSE06. The level (−1/−3) takes more than one electron at once, but there the charge −2 lies 0.04 eV higher, so near that a negative U isn't shown.", "At a charge of +1, it has 3 S at 2.56 to 3.07 Å and 2 Te at 2.85 to 3.36 Å, where Ga had 3 S at 2.29 to 2.34 Å and 1 Te at 2.56 Å, and lies 0.7 Å off the site, and 2 Te atoms have moved 0.7 to 0.8 Å off their sites. At a charge of −1, it has 2 S at 2.56 to 2.97 Å, 1 Te at 2.71 Å and 1 Ga at 2.94 Å, where Ga had 3 S at 2.29 to 2.34 Å and 1 Te at 2.56 Å (of which 1 S is now 3.47 Å away), and lies 1.0 Å off the site, and one Te atom has moved 0.9 Å away from the defect's site. At a charge of −3, it has 1 Ga at 2.56 Å and 1 Te at 2.76 Å, where Ga had 3 S at 2.29 to 2.34 Å and 1 Te at 2.56 Å (of which 3 S are now 3.20 to 3.81 Å away), and lies 1.7 Å off the site, and one Te atom has moved 1.8 Å away from the defect's site. At a charge of 0 the defect has the localised hole. 40% of its orbital is on one Te, with 29% on one S nearby. The Te's bond to S, of 2.56 Å, hardly changes, and its bond to Te, of 2.71 Å, lengthens by 0.06 Å.", "At a charge of +3 it or the atoms near it can rearrange, but the best such structure that was found misses being stable by 0.03 eV where it comes nearest: it has 3 S at 2.40 to 2.47 Å, where Ga had 3 S at 2.29 to 2.34 Å and 1 Te at 2.56 Å (of which 1 Te is now 3.35 Å away), and 2 Te atoms have moved 0.7 to 0.8 Å off their sites, and two Te have formed a bond of 2.81 Å.", "At a charge of 0 the defect can capture an electron from the conduction-band bottom, which frees 1.65 eV. The atoms then move, by 5.4 amu^½ Å in mass-weighted distance, and give 0.50 eV to phonons, so the emission peaks at 1.15 eV. Of that relaxation, 0.10 eV is the correction for the cell's size, mostly for the ions' polarisation beyond it. The motion and its forces are only those within the cell. By the forces that set off that motion, the phonons' mean energy is 22 meV, and so the Huang–Rhys factor is 22. That makes the band 0.25 eV wide at half its height in the cold, and 0.39 eV at 300 K. The two states' parabolas cross 0.66 eV up, which is the classical barrier to capture without light. Any error in HSE06's gap passes into these energies. Stiff modes rule the phonons' mean energy, so the Huang–Rhys factor is a lower bound. In our tests in GaN, this method's emission peaks were 0.15 to 0.9 eV too low.", "These numbers aren't settled, and are only for information. Counted from the valence-band top, the runs put the level (+1/0) at 0.79 eV.", "With the Fermi level less than 0.47 eV below the conduction-band bottom its energy is below zero, so it would form until it had pushed the Fermi level back.", "The size correction reaches 2.1 eV, so the energy at a charge of +3 is less sure. The charge 0 is stable by only 0.29 eV, which is within this method's error, so it may not be stable at all. Only the nearest neighbours are listed, so longer bonds may be left out. HSE06 often makes so wide a gap too narrow, by a few tenths of an eV or, in the widest, by over 2 eV, so levels may lie further from one edge or both than is given, and one just inside the true gap may be missed. The edges' error also passes into the formation energies of charged states, and of those with a shallow or localised carrier."]}, "run_times": {"this_property": ["Our DFT code, r²SCAN single point, 2 runs (10 atoms): 7 s (75 k-points) and 13 s (144 k-points) on 4 vCPUs.", "Our DFT code, r²SCAN single point with band energies, 3 runs (10 atoms, 75 k-points): from 12 s (bands at 4 k-points) to 16 s (bands at 43 k-points) on 4 vCPUs, summing to 42 s.", "Our DFT code, HSE06 single point with band energies (10 atoms, 75 k-points, bands at 2 k-points): 81 s on 16 vCPUs (AMD EPYC).", "Our DFT code, r²SCAN DFPT Γ-point phonons, permittivity and Born charges with their ground state (10 atoms, 75 k-points, further k-points of its own for the field's response): 33 s on 16 vCPUs (AMD EPYC).", "pydefect, finite-size charge corrections, 41 runs: 2 to 4 s each on 4 vCPUs, summing to 1.8 min.", "Its runs, timed or not, include those on the perfect crystal, and any on an element, but not those behind its hull of competing phases."]}}